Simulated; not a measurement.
{"formula": "Y3ZnAl", "space_group": "Cmcm", "property": "plasma frequency and Fermi velocity", "method": {"name": "r²SCAN", "program": "The DFT code and BoltzTraP2 26.3.1", "known_error": "In our tests on 28 metals, its plasma frequencies missed the measured ones by 13% in the median and were mostly too high, most of all in the magnets Fe and FeSn, at 1.7 and 2.6 times the measured."}, "notes": ["BoltzTraP2 interpolated the bands from 2260 irreducible k-points. The sums over the Fermi surface are at 300 K, without spin–orbit coupling, averaged over magnetic domains. The plasma frequency is Drude's, unscreened. All electrons are taken to have one mean free path λ, which isn't calculated. Correlations that make electrons heavier are left out.", "These are the figures of the magnetic order that is given, and can change much with that order."], "caution": "The crystal's structure or ground state is in some doubt; see the notes after the results.", "values": {"plasma_frequency_eV": 1.74, "rms_fermi_velocity_1e5_m_per_s": 2.15, "resistivity_times_mean_free_path_1e-16_ohm_m2": 39.5, "lowest_plasma_frequency_eV": 1.51, "highest_plasma_frequency_eV": 2.02, "resistivity_times_mean_free_path_along_best_axis_1e-16_ohm_m2": 32.8, "resistivity_times_mean_free_path_along_worst_axis_1e-16_ohm_m2": 47.9}, "structure": {"cell": {"a": 5.074, "b": 19.58, "c": 5.111}, "sites": [["Y", "4c", 0, 0.0661, 0.25], ["Y", "4c", 0, 0.2496, 0.25], ["Y", "4c", 0, 0.4328, 0.25], ["Zn", "4c", 0, 0.6582, 0.25], ["Al", "4c", 0, 0.8409, 0.25]], "relaxed_in": "r²SCAN", "starting_structure": "a calculated one from the Alexandria database"}, "ground_state": {"method": "r²SCAN", "program": "dft", "energy_above_hull_meV_per_atom": 27, "magnetic_order": "antiferromagnetic"}, "notes_on_the_results": {"notes": ["The plasma frequency is 2.02 eV along c, 1.66 along a and 1.51 along b, with a root mean square of 1.74. On their own k-mesh, these sums have 0.64 states per eV and atom at the Fermi level.", "The resistivity times λ is 32.8 × 10⁻¹⁶ Ω m² along c, 40.7 along a and 47.9 along b, with a harmonic mean of 39.5.", "The remaining notes are on the crystal's structure and ground state.", "Only some starts reach its moments, and DFT often gives such a metal moments that the real one lacks, so this one's may not be real.", "Against the structure on which the magnetic orders were first compared, the lowest one's relaxation strains the crystal by up to 1.8% and shifts atoms by up to 0.07 Å."]}, "run_times": {"this_property": ["r²SCAN single point with band energies, 13 runs (20 atoms, 192 k-points, spin-polarised): from 57 s (bands at 48 k-points) to 2.4 min (bands at 320 k-points) on 16 vCPUs (AMD EPYC), summing to 25 min.", "BoltzTraP2, band interpolation and Boltzmann transport, 5 runs (20 atoms, 20 bands): from 3 s (48 irreducible k-points) to 28 s (2,260 irreducible k-points) on 4 vCPUs (AMD EPYC), summing to 44 s.", "Together these used 6.8 vCPU-hours."]}}